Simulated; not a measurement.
{"title": "Selective deposition: binding and first reactions of GeCl₄ [germanium tetrachloride] on bare Si(100), with buckled dimers (p(2×2))", "notation": "A star marks what is bound to the surface.", "series": [{"series": "Selective deposition: GeCl₄ [germanium tetrachloride] on each surface", "what_changes": "the surface"}, {"series": "Selective deposition: each precursor on bare Si(100), with buckled dimers (p(2×2))", "what_changes": "the precursor"}], "method": {"slab": "The slab was cut from the bulk crystal, with 7 atomic layers and an H-capped back. The lowest 2 layers and their H are held. For this record DFT relaxed all but the 32 held atoms of the slab's 72 (Si₅₆H₁₆), in a periodic cell of 10.87 by 10.87 Å at 90° (1.18 nm²) that is 27.5 Å high.", "dft": "Plane-wave PAW DFT, with a cutoff of 510 eV (around which the plane waves fade out), a 2×2 mesh of k-points shifted from Γ by 0.5 and 0.5 of a step, Gaussian smearing of 0.01 eV and a dipole correction. Each gas is one molecule in a box, at the same cutoff. Structures were converged on r²SCAN+rVV10's own forces, to 0.03 eV/Å unless a doubt says otherwise, by our optimiser, in which a learned potential only chooses the next point. Each energy is then a single point with a search for lower electronic states, magnetic ones included. The values in HSE06-D3(BJ), optB88-vdW and rev-vdW-DF2 are such single points on r²SCAN+rVV10's structures, and not those methods' own minima or saddles. ωB97M-V was run only where r²SCAN+rVV10 gives the slab a gap of over 1.2 eV in all the states concerned.", "search_for_poses": "Poses of the whole molecule were proposed by the learned potential PET-MAD-S 1.6.0 and another learned potential, from 208 starts and by brief heating. DFT relaxed 7 of the lowest. The bound state is the lowest that stayed whole, of those and of the reactions' own starts, and a lower one may exist.", "search_for_reactions": "The sorts of reaction were chosen by rule, from the molecule's groups and the face's sites. Each was searched with the potential PET-MAD (PET-MAD-S 1.6, learned from r²SCAN without spin), with D3(BJ) added, from many docked starts at a few sites of each kind and from the lowest poses, by climbing from half-made bonds and by driving them. A second search with a learned potential proposed further paths. DFT followed the likeliest paths of the likeliest sorts, going by their tops and by how firmly their products are held. A product is its own path's, and a lower one may lie at another site. A saddle has a negative curvature in DFT, and was followed down on both sides. No barrier was searched for between the gas, the bound state and a path's own start. A lower path, or another reaction altogether, may exist.", "warnings": "The optimiser's points go through the program's interface for dynamics, which can warn of a trajectory's energy whenever the search jumps to an unrelated structure. A real change of electronic state at a given structure shows against its single point, and is then listed as a doubt.", "states": "All of these are r²SCAN+rVV10's, unless a key names another method. An atom's number is its place in the cell, and a bonded neighbour is any atom within about 1.3 times the sum of the covalent radii, which at a saddle can be a mere contact. Energies count from the surface before the step, with any arriving gas far away. An imaginary wavenumber is from DFT's curvature along a direction that the optimiser's model gave, so its size is a lower limit. Bader's charges are left out where their basins were doubtful, and on a slab with covalent bonds between like atoms, where their signs can mislead. Löwdin's are on another scale, and are too positive by the electrons that their orbitals miss, as their mean shows. A slab's gap and edges are those of the whole thin slab at its k-points, surface states and underside included, so they aren't the material's own. Those points omit Γ, so they can overstate even the slab's gap, and serve only to compare states. Where a molecule has no bound empty level, its LUMO is a state of its box. The dipole is the whole cell's, and is positive where its positive end is on top. Lists of vibrations hold the other atoms still, and so can give a smaller imaginary one. Positions are those of the molecule and the atoms that hold it, with the vacuum along +z."}, "known_errors": ["This method's transition states missed our check against measurements: r²SCAN+rVV10 put 18 of 19, mostly of small molecules on silicon and metals, lower against the gas than experiments do, and was off by 0.38 eV on average (76% of their mean size, or 3.7 decades in a rate at 250 °C), and rev-vdW-DF2 by 0.30 eV (59%). A second check judged r²SCAN+rVV10's mean errors by pass marks that we fixed beforehand. Its measurements are mostly of small molecules, and its desorptions mostly of weakly bound ones, near 200 K. The 55 free-energy barriers to desorption from metals were 22% off, mostly too high, which passes, but is no better than guessing one value for all (rev-vdW-DF2 was 30% off, mostly too low, and misses). Without Au and Ag r²SCAN+rVV10's error is 32%, which would miss. The 31 on bare oxides and graphite were 18% off, which passes (rev-vdW-DF2 was 29% off, and misses). The 20 prefactors of desorption were 1.5 decades off, mostly too high, which only just passes, but is no better than guessing one value for all. The 16 free-energy barriers to a first reaction on metals were 26% off, mostly too low, which misses (rev-vdW-DF2 was 26% off, mostly too low, and misses). The 14 free-energy barriers to a layer's decomposition on metals were 51% off, mostly too high, which misses, and is no better than guessing one value for all (rev-vdW-DF2 was 50% off, and misses). The worst was four times too high, in a perfect layer that left its fragments no free site, and 3 more layers gave no value. The 10 chances that a precursor reacts at a collision were 4.2 decades off, too high in 8, which misses, and is no better than guessing one value for all (rev-vdW-DF2 was 4.0 decades off, too high in 8, and misses). About half of those references are our estimates from the dose that saturates a face, whereas the calculation is for its best site. The 12 chances that H₂ or CH₄ reacts at a collision with a metal were 1.6 decades off, too high in 12, which passes (rev-vdW-DF2 was 1.0 decades off, too high in 10, and passes). The 43 full layers' densities were 27% off, which misses. On metals the outcome was right for 42 of 43 molecules that react on heating, and 18 of 27 that leave whole, which misses. Another 5 of its slowest cases hadn't ended. No rate was checked for a precursor of Mo, Ru or Hf, on a native oxide, or for any precursor on a layer.", "In r²SCAN+rVV10, 39 bound states moved by 0.02 eV on average (1% of the binding), and by 0.2 eV at most. The tops of 34 fastest reactions moved by 0.11 eV (11% of the barrier): four were lower by 0.1 to 0.5 eV, and three were higher, the worst by 0.8 and 1.2 eV. Once a slower reaction's top fell by 0.5 eV, which made it the fastest. Both searches share their potentials and their rules for sites, so they can miss the same path.", "Outside the rates, energies are electronic ones, extrapolated to no smearing, with no zero-point, thermal or entropy terms and no spin–orbit coupling. They hold for this slab and coverage, and the slab's size wasn't varied for this case.", "The face is one ideal slab, without steps, defects or impurities other than any that its description names, and it carries one such molecule in each cell.", "These are calculated steps on ideal slabs, and no forecast of whether or where a film grows, even where the methods agree. A rule that we built on such steps called 22 of 50 published cases of selective deposition rightly (44%), where always saying “no selectivity” gets 25."], "doubts": ["The p(2×2) buckling stands in for the real face's closely related c(4×2).", "Scissions were searched for within a row of dimers. One across the trough between two rows is given only if a pose fell that way, and its top might be lower, as one molecule's was by 0.25 eV.", "Some of these results are doubtful; see the notes after them."], "binding": {"value": {"quantity": "adsorption energy, which is negative where it binds. With its sign turned it's the barrier to desorption, if none lies in the way of adsorption", "eV": {"r²SCAN+rVV10": -0.45, "HSE06-D3(BJ)": -0.65, "optB88-vdW": -0.59, "rev-vdW-DF2": -0.46}, "agreement": "The slab's 4 methods with dispersion agree on the sign, and span 0.20 eV, or 44% of r²SCAN+rVV10's value."}, "relaxed_poses_above_the_lowest_in_r²SCAN+rVV10_eV": "0.00 (it reacted), 1.14 (it reacted), 1.46 (it reacted), 4.49, 4.49, 4.52, 4.54. These are the relaxations' own energies, before any search for a lower magnetic state.", "held_by": "no bond or hydrogen bond, going by distances", "shortest_distances_Å": {"its Cl to the face's Si": 3.1}, "states": {"the surface alone": {"bonded_neighbours_Å": {"Si49": "Si41 2.33, Si48 2.33, Si52 2.34", "Si53": "Si45 2.33, Si44 2.33, Si50 2.34"}, "loewdin_charges_e": {"Si49": 0.24, "Si53": 0.24, "mean of all atoms": 0.04}, "gap_eV": {"r²SCAN+rVV10": 0.45, "HSE06-D3(BJ)": 0.81}, "band_edges_from_the_vacuum_eV": {"r²SCAN+rVV10": {"highest_filled": -5.35, "lowest_empty": -4.9}, "HSE06-D3(BJ)": {"highest_filled": -5.51, "lowest_empty": -4.7}}, "dipole_e_Å": -0.23}, "the free molecule": {"bonded_neighbours_Å": {"Ge73": "Cl77 2.11, Cl74 2.11, Cl76 2.11, Cl75 2.11", "Cl75": "Ge73 2.11", "Cl77": "Ge73 2.11"}, "loewdin_charges_e": {"Ge73": 1.06, "Cl75": -0.19, "Cl77": -0.19, "mean of all atoms": 0.06}, "homo_lumo_gap_eV": {"r²SCAN+rVV10": 5.29, "HSE06-D3(BJ)": 6.33}}, "the bound molecule": {"bonded_neighbours_Å": {"Si49": "Si48 2.33, Si41 2.33, Si52 2.35", "Si53": "Si44 2.33, Si45 2.33, Si50 2.34", "Ge73": "Cl76 2.11, Cl74 2.11, Cl77 2.12, Cl75 2.14", "Cl75": "Ge73 2.14", "Cl77": "Ge73 2.12"}, "loewdin_charges_e": {"Si49": 0.25, "Si53": 0.23, "Ge73": 1.04, "Cl75": -0.17, "Cl77": -0.17, "mean of all atoms": 0.04}, "gap_eV": {"r²SCAN+rVV10": 0.46, "HSE06-D3(BJ)": 0.82}, "dipole_e_Å": -0.07}}, "vibrations": {"method": "r²SCAN+rVV10, harmonic, with imaginary wavenumbers written as negative", "moving_atoms": "Cl4Ge", "zero_point_energy_less_the_reactants_eV": 0.01, "wavenumbers_per_cm": [452, 443, 420, 372, 166, 164, 161, 129, 121, 41, 39, 29, 27, 10, 8]}, "positions_Å": "Si41 4.23 6.79 13.75; Si44 6.64 4.08 13.77; Si45 -1.36 6.95 13.75; Si48 1.37 3.92 13.74; Si49 3.41 4.74 14.51; Si50 -5.00 7.71 15.21; Si52 4.99 3.17 15.25; Si53 -3.42 6.14 14.49; Ge73 0.53 5.63 18.19; Cl74 1.17 3.92 19.24; Cl75 2.11 6.26 16.88; Cl76 0.12 7.22 19.52; Cl77 -1.21 5.17 17.08"}, "notes_on_the_binding": ["HSE06-D3(BJ)'s values are less sure, since the program warned of the surface alone and the bound molecule (dispersion reference change)."], "reactions": [{"sort": "scission of its Ge–Cl bond", "equation": "GeCl₄ → GeCl₃* + Cl*", "reacting_bonds": {"where_the_path's_search_began": "with the molecule's Ge brought to a Si atom bonded to three Si, and its Cl to a Si atom bonded to three Si, across the bond between those", "bonds_to_form": ["Ge73–Si50", "Cl75–Si53"], "bonds_to_break": ["Ge73–Cl75"], "bonds_free_to_break_or_stay": ["Si50–Si53"]}, "outcome": "One saddle was found on the path.", "doubts": ["Some of these results are doubtful; see the notes after them."], "values": [{"quantity": "barrier, from the bound molecule to the highest saddle", "eV": {"r²SCAN+rVV10": 0.09, "HSE06-D3(BJ)": 0.12, "optB88-vdW": 0.11, "rev-vdW-DF2": 0.09}, "agreement": "The slab's 4 methods with dispersion span 0.03 eV, about a value near zero."}, {"quantity": "energy of the highest saddle, from the reactants apart", "eV": {"r²SCAN+rVV10": -0.36, "HSE06-D3(BJ)": -0.53, "optB88-vdW": -0.48, "rev-vdW-DF2": -0.38}, "agreement": "The slab's 4 methods with dispersion agree on the sign, and span 0.17 eV, or 47% of r²SCAN+rVV10's value."}, {"quantity": "reaction energy with all the products on the surface, from the reactants apart", "eV": {"r²SCAN+rVV10": -3.24, "HSE06-D3(BJ)": -3.44, "optB88-vdW": -3.28, "rev-vdW-DF2": -3.09}, "agreement": "The slab's 4 methods with dispersion agree on the sign, and span 0.35 eV, or 11% of r²SCAN+rVV10's value."}], "notes": ["In the potential, 1 of the 9 paths that were found reached the product with no saddle.", "HSE06-D3(BJ)'s values are less sure, since the program warned of the surface before the step, the path's start, the saddle and the path's end (dispersion reference change)."], "states": [{"state": "the path's start", "is": "a minimum", "energy_eV": -0.42, "lengths_Å": {"Ge73–Si50": 4.12, "Cl75–Si53": 2.8, "Ge73–Cl75": 2.16, "Si50–Si53": 2.37}, "bonded_neighbours_Å": {"Si50": "Si53 2.37, Si41 2.39, Si42 2.39", "Si53": "Si45 2.34, Si44 2.34, Si50 2.37", "Ge73": "Cl74 2.10, Cl76 2.10, Cl77 2.11, Cl75 2.16", "Cl75": "Ge73 2.16"}, "loewdin_charges_e": {"Si50": -0.18, "Si53": 0.24, "Ge73": 1.04, "Cl75": -0.13, "mean of all atoms": 0.04}, "gap_eV": {"r²SCAN+rVV10": 0.53, "HSE06-D3(BJ)": 0.89}, "dipole_e_Å": 0.07}, {"state": "the saddle", "is": "a saddle", "energy_eV": -0.36, "lengths_Å": {"Ge73–Si50": 3.54, "Cl75–Si53": 2.45, "Ge73–Cl75": 2.23, "Si50–Si53": 2.38}, "angles_deg": {"Cl75–Ge73–Si50": 76, "Si53–Si50–Ge73": 77, "Ge73–Cl75–Si53": 108, "Si50–Si53–Cl75": 99}, "imaginary_wavenumber_per_cm": 76, "bonded_neighbours_Å": {"Si50": "Si42 2.38, Si53 2.38, Si41 2.38", "Si53": "Si44 2.35, Si45 2.35, Si50 2.38, Cl75 2.45", "Ge73": "Cl74 2.11, Cl76 2.11, Cl77 2.13, Cl75 2.23", "Cl75": "Ge73 2.23, Si53 2.45"}, "loewdin_charges_e": {"Si50": -0.19, "Si53": 0.25, "Ge73": 1.0, "Cl75": -0.06, "mean of all atoms": 0.04}, "gap_eV": {"r²SCAN+rVV10": 0.55, "HSE06-D3(BJ)": 0.92}, "dipole_e_Å": 0.04}, {"state": "the path's end", "is": "a minimum", "energy_eV": -3.24, "lengths_Å": {"Ge73–Si50": 2.37, "Cl75–Si53": 2.07, "Ge73–Cl75": 4.05, "Si50–Si53": 2.41}, "bonded_neighbours_Å": {"Si50": "Si41 2.34, Si42 2.35, Si53 2.41, Ge73 2.37", "Si53": "Cl75 2.07, Si45 2.36, Si44 2.36, Si50 2.41", "Ge73": "Cl77 2.14, Cl74 2.16, Cl76 2.18, Si50 2.37", "Cl75": "Si53 2.07"}, "loewdin_charges_e": {"Si50": 0.03, "Si53": 0.39, "Ge73": 0.79, "Cl75": -0.21, "mean of all atoms": 0.04}, "gap_eV": {"r²SCAN+rVV10": 0.64, "HSE06-D3(BJ)": 1.0}, "dipole_e_Å": -0.54}], "vibrations_at_its_top": {"method": "r²SCAN+rVV10, harmonic, with imaginary wavenumbers written as negative", "moving_atoms": "Cl4GeSi", "zero_point_energy_less_the_reactants_eV": 0.0, "wavenumbers_per_cm": [456, 432, 394, 365, 340, 312, 208, 171, 163, 148, 117, 105, 63, 49, 34, 33, 13, -65]}, "positions_Å": {"the saddle": "Si41 4.23 6.79 13.76; Si42 6.80 9.36 13.76; Si44 6.64 4.08 13.74; Si45 9.51 6.95 13.74; Si50 5.89 7.70 15.20; Si53 7.53 6.06 14.64; Ge73 7.02 6.57 18.36; Cl74 7.54 8.62 18.35; Cl75 8.21 5.39 16.89; Cl76 4.97 6.05 18.34; Cl77 7.82 5.77 20.16", "the path's end": "Si41 4.14 6.73 13.70; Si42 6.87 9.44 13.67; Si44 6.66 4.10 13.76; Si45 9.49 6.93 13.75; Si50 6.01 7.59 14.84; Si53 7.71 5.88 14.90; Ge73 5.45 8.42 16.98; Cl74 7.11 9.53 17.81; Cl75 8.18 5.44 16.87; Cl76 3.82 9.86 16.83; Cl77 4.81 6.98 18.44"}, "notes_on_the_results": {"doubts": ["Another proposed path, which might be lower, came to nothing in DFT. A fragment took another site first."]}}], "other_sorts_that_were_searched": [{"sort": "a reaction in which its Ge–Cl bond parts", "equation": "GeCl₄ → GeCl₂* + Cl* + Cl*", "outcome": "A proposed pose had this reaction, but DFT found no way to it from the gas."}], "rates": {"about": "Rates are by transition-state theory, from each named method's energies on r²SCAN+rVV10's structures, with a value for each temperature. The spread is the range of the methods' logarithms. rev-vdW-DF2 and optB88-vdW are close kin, so their agreement shows little. Gases are ideal, with their translation, rigid rotation, symmetry number and spin. Calculated vibrations are r²SCAN+rVV10's harmonic ones, of the whole molecule and of the surface's light atoms that it engages. A small imaginary one counts as real, and any under 50 cm⁻¹ is raised to that. Every site is taken to cover 0.2 nm², to match the calculated one, to ignore its neighbours and to trap each molecule that strikes it while it's empty. Desorption follows from that by detailed balance. “At once” marks a constant over kT/h, about 10¹³ s⁻¹, where this theory fails and no spread is given. A reaction's rate is how fast an unreacted site is converted for good, if that were its only reaction. A product can fall back until its by-product leaves, or until a further step uses it up, which is assumed to take a second. Only the time that a site spends unreacted is counted, so a rate can exceed that step's. The rate includes the wait for a molecule, so it can't exceed the collisions, and methods that all reach that limit may still differ on the barrier. Tunnelling, other conformers and a weakly bound molecule's free gliding are left out, so the spread isn't the whole error. These are single steps on an ideal face, and not rates of growth.", "celsius": [150, 250, 350, 450], "gas_pressure_Pa": 10, "log10_collisions_with_a_site_per_second": [4.2, 4.2, 4.2, 4.1], "the_whole_molecule": {"vibrations": "calculated", "entropy_of_adsorption_J_per_mol_K_at_250_C_and_1_bar": -148, "desorption": {"log10_prefactor_per_second_at_250_C": 15.7, "arrhenius_activation_energy_eV_at_250_C": {"r²SCAN+rVV10": 0.34, "rev-vdW-DF2": 0.35, "optB88-vdW": 0.48, "HSE06-D3(BJ)": 0.54}, "log10_rate_constant_per_second": {"r²SCAN+rVV10": [11.6, 12.4, 12.9, "at once"], "rev-vdW-DF2": [11.5, 12.3, 12.8, "at once"], "optB88-vdW": [10.0, 11.1, 11.8, 12.3], "HSE06-D3(BJ)": [9.3, 10.5, 11.3, 11.9], "spread": [2.3, 1.9, 1.6, null]}}, "log10_share_of_sites_taken_if_it_did_not_react": {"r²SCAN+rVV10": [-7.3, -8.2, -8.7, -9.1], "rev-vdW-DF2": [-7.2, -8.1, -8.7, -9.1], "optB88-vdW": [-5.7, -6.9, -7.6, -8.2], "HSE06-D3(BJ)": [-5.0, -6.3, -7.2, -7.8], "spread": [2.3, 1.9, 1.5, 1.3]}}, "reactions": [{"equation": "GeCl₄ → GeCl₃* + Cl*", "vibrations": "calculated", "over_its_transition_state_from_the_bound_molecule": {"log10_prefactor_per_second_at_250_C": 12.3, "arrhenius_activation_energy_eV_at_250_C": {"r²SCAN+rVV10": 0.09, "rev-vdW-DF2": 0.09, "optB88-vdW": 0.1, "HSE06-D3(BJ)": 0.12}, "log10_rate_constant_per_second": {"r²SCAN+rVV10": [11.2, 11.4, 11.6, 11.7], "rev-vdW-DF2": [11.3, 11.5, 11.6, 11.7], "optB88-vdW": [11.0, 11.3, 11.4, 11.6], "HSE06-D3(BJ)": [10.8, 11.1, 11.3, 11.4], "spread": [0.5, 0.4, 0.3, 0.3]}}, "log10_reverse_rate_constant_per_second": {"r²SCAN+rVV10": [-21.5, -15.0, -10.5, -7.3], "rev-vdW-DF2": [-19.6, -13.4, -9.2, -6.2], "optB88-vdW": [-20.5, -14.2, -9.9, -6.8], "HSE06-D3(BJ)": [-22.0, -15.4, -10.9, -7.6], "spread": [2.4, 2.0, 1.7, 1.4]}, "log10_chance_that_a_colliding_molecule_reacts_before_it_leaves": {"r²SCAN+rVV10": [-0.5, -1.0, -1.4, -1.6], "rev-vdW-DF2": [-0.4, -0.9, -1.3, -1.5], "optB88-vdW": [0.0, -0.2, -0.5, -0.8], "HSE06-D3(BJ)": [0.0, -0.1, -0.3, -0.6], "spread": [0.5, 0.9, 1.1, 1.0]}, "log10_rate_per_site_per_second": {"r²SCAN+rVV10": [3.7, 3.2, 2.8, 2.5], "rev-vdW-DF2": [3.8, 3.3, 2.9, 2.6], "optB88-vdW": [4.2, 4.0, 3.6, 3.3], "HSE06-D3(BJ)": [4.2, 4.1, 3.8, 3.5], "spread": [0.5, 0.9, 1.0, 1.0]}}]}, "notes_on_the_results": {"doubts": ["The search for poses also met a reacted state (GeCl₄ → GeCl₂* + Cl* + Cl*) at about -4.9 eV in r²SCAN+rVV10, below the bound molecule and every product on the surface that is given. No path to it is given, so the molecule may be held more firmly than these values and rates suggest."]}, "run_times": ["placing of the adsorbate's starts, by geometry alone: 3 s on 4 vCPUs (AMD EPYC).", "relaxations with a learned potential, and not DFT, 2 runs (77 atoms): 2 to 28 s each on one shared H100.", "anneals by molecular dynamics, and relaxations with a learned potential, and not DFT, 3 runs (77 atoms): 50 to 71 s each on one shared H100.", "search for poses with the learned potential PET-MAD-S 1.6.0 and D3 (77 atoms): 599 s on 16 vCPUs (AMD EPYC).", "r²SCAN+rVV10 relaxation, with the learned potential PET-MAD choosing the steps, 12 runs (72 to 77 atoms): 64 to 407 s each on 16 vCPUs (AMD EPYC, Intel Xeon).", "r²SCAN+rVV10 single point, with a search for lower electronic states, 10 runs (72 to 77 atoms): 77 to 266 s each on 16 vCPUs (AMD EPYC, Intel Xeon).", "r²SCAN+rVV10 relaxation of a molecule in the DFT code, with the learned potential PET-MAD choosing the steps (5 atoms): 73 s on 8 vCPUs (Intel Xeon).", "r²SCAN+rVV10 single point of a molecule in the DFT code, with a search for lower electronic states (5 atoms): 90 s on 8 vCPUs (Intel Xeon).", "search for the step's paths with the learned potential PET-MAD and D3(BJ) (77 atoms): 1,734 s on 16 vCPUs (Intel Xeon).", "first guesses at the step's saddles with the learned potential PET-MAD and D3(BJ) (77 atoms): 185 s on 16 vCPUs (AMD EPYC).", "searches for saddles and their ends with a learned potential, and not DFT, 3 runs (77 atoms): 11 to 235 s each on one shared H100.", "turning groups about their bonds, with no energies: 2 s on 4 vCPUs (AMD EPYC).", "checks of the proposed structures with the learned potential PET-MAD and D3(BJ) (77 atoms): 52 s on 8 vCPUs (AMD EPYC).", "r²SCAN+rVV10 search for saddles and their ends in the DFT code, with the learned potential PET-MAD choosing the steps, 2 runs (77 atoms): 1,097 to 2,387 s each on 32 vCPUs (AMD EPYC).", "rev-vdW-DF2 single point of a molecule in the DFT code, with a search for lower electronic states (5 atoms): 64 s on 8 vCPUs (Intel Xeon).", "optB88-vdW single point of a molecule in the DFT code, with a search for lower electronic states (5 atoms): 76 s on 8 vCPUs (Intel Xeon).", "HSE06-D3(BJ) single point of a molecule in the DFT code, with a search for lower electronic states (5 atoms): 75 s on 8 vCPUs (Intel Xeon).", "rev-vdW-DF2 single point, with a search for lower electronic states, 3 runs (72 to 77 atoms): 58 to 179 s each on 16 vCPUs (AMD EPYC, Intel Xeon).", "optB88-vdW single point, with a search for lower electronic states, 3 runs (72 to 77 atoms): 50 to 172 s each on 16 vCPUs (AMD EPYC, Intel Xeon).", "HSE06-D3(BJ) single point, with a search for lower electronic states, 3 runs (72 to 77 atoms): 183 to 747 s each on 16 vCPUs (AMD EPYC, Intel Xeon).", "rev-vdW-DF2 single points on 3 structures in the DFT code, with a search for lower electronic states (77 atoms): 286 s on 16 vCPUs (AMD EPYC).", "optB88-vdW single points on 3 structures in the DFT code, with a search for lower electronic states (77 atoms): 169 s on 16 vCPUs (AMD EPYC).", "HSE06-D3(BJ) single points on 3 structures in the DFT code, with a search for lower electronic states (77 atoms): 637 s on 16 vCPUs (AMD EPYC).", "r²SCAN+rVV10 search near a path's top in the DFT code, with the learned potential PET-MAD choosing the steps (77 atoms): 453 s on 16 vCPUs (AMD EPYC).", "r²SCAN+rVV10 force constants by finite differences in the DFT code, 5 runs (72 to 77 atoms): 54 to 640 s each on 16 vCPUs (AMD EPYC, Intel Xeon).", "r²SCAN+rVV10 force constants by finite differences in the DFT code (5 atoms): 538 s on 8 vCPUs (Intel Xeon)."]}